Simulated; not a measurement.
{"formula": "ScPtZn", "space_group": "Cmcm", "property": "dilute substitutional solute", "of": {"solute": "Mn"}, "method": {"name": "r²SCAN supercell, relaxed in a fixed cell and corrected for its strain", "program": "dft", "known_error": "In pure non-magnetic metals, plain r²SCAN missed 22 measured heats of solution by 0.13 eV on average and up to 0.5, 32 changes of volume by 0.6 Å³ and up to 3.8, with transition metals' the worst, and 18 bindings with a vacancy by 0.07 eV and up to 0.2, and all three heats at saturation were 0.3 to 0.7 eV too high; no compound was checked."}, "notes": ["One atom of Mn took the place of one of Sc or Zn or Pt in a supercell of 48 atoms that repeats every 10.0 Å, and the atoms were relaxed in the fixed cell. Each of three unlike sites was calculated.", "The values leave out spin–orbit coupling."], "caution": "The crystal's structure or ground state is in some doubt; see the notes after the results.", "values": {"replaces": "Sc", "heat_of_solution_from_its_element_eV": -0.08, "chemical_potential_of_the_replaced_atom_for_that_heat_from_its_element_eV": -1.69, "replaces_at_saturation": "Zn", "heat_of_solution_at_saturation_eV": 0.02, "change_of_volume_Å3_per_solute_atom": -4.2, "solute_moment_μB": 4.2}, "structure": {"cell": {"a": 4.232, "b": 9.251, "c": 5.241}, "sites": [["Sc", "4c", 0, 0.29, 0.25], ["Pt", "4c", 0, 0.599, 0.25], ["Zn", "4a", 0, 0, 0]], "relaxed_in": "r²SCAN", "starting_structure": "a calculated one from the Materials Project"}, "ground_state": {"method": "r²SCAN", "program": "dft", "energy_above_hull_meV_per_atom": 0, "magnetic_order": "none"}, "notes_on_the_results": {"notes": ["Its heat of solution on Sc is −0.08 eV, counted from antiferromagnetic δ-Mn (space group Im-3m, lower in r²SCAN than its usual form), so dissolving it gives off heat. That is for the growth of the host that favours the solute most, with a chemical potential, counted from the element at 0 K, of −1.69 eV for Sc, in equilibrium with solid PtZn₃ from the Materials Project and solid ScPt₂Zn from OQMD. The heat would be 0.02 eV on Zn and 0.61 eV on Pt, in the growth that favours each. So those differences needn't be site preferences. The Mn prefers the site of Sc to that of Zn by 0.30 eV where the host is grown poorest in Sc, the site of Zn to that of Sc by 0.11 eV where it is poorest in Zn, and the site of Zn to that of Pt by 0.54 eV where it is poorest in Pt. At saturation the heat on Zn is 0.02 eV, with chemical potentials, counted from the elements at 0 K, of 0.00 eV for Mn and −0.41 eV for Zn, in equilibrium with elemental Mn and solid ScPt from OQMD. That heat depends on how stable solid ScPt really is, for which only a predicted structure was used. With little or no cost even then, it may dissolve far beyond the dilute limit, or form a compound that isn't listed.", "With the Mn on Sc, relaxing moves the nearest atoms: 5 Pt by under 0.01 Å on average; 6 Zn by 0.03 Å inwards on average. The Mn stays on the site, and as nearest neighbours has 5 Pt at 2.78 to 2.83 Å and 6 Zn at 2.94 to 3.13 Å. By the cell's stress and the host's bulk modulus, each atom of Mn would shrink the crystal by 4.2 Å³, or 25% of a mean atom's volume. The Mn has a moment of 4.23 μB. A real solute's may fluctuate or be screened, which this calculation can't show, and its size and heat depend on it. The cell has a net moment of 4.11 μB, along the solute's.", "On Zn the Mn would change the volume by +1.9 Å³, has a moment of 3.96 μB, and has 2 Zn at 2.64 Å, 4 Pt at 2.66 Å and 6 Sc at 3.00 to 3.16 Å. On Pt it would change the volume by +2.0 Å³, has a moment of 3.69 μB, and has 4 Zn at 2.61 Å, 5 Sc at 2.79 to 2.93 Å and 2 Pt at 3.04 Å.", "No site between the atoms was calculated. Each cell was relaxed again after the Mn had been pushed 0.3 Å off its place, so that no symmetry could hold it. That gained no more than 0.02 eV. A lower form may still have been missed. Zero-point motion and the entropy of vibrations are left out.", "The remaining notes are on the crystal's structure and ground state.", "Learned potentials relaxed some other structures of this formula and put them higher, and DFT didn't calculate them, so one may still be lower."]}, "run_times": {"this_property": ["Choice of a supercell: 3 s on 16 vCPUs (AMD EPYC).", "r²SCAN single point, 9 runs: from 28 s (48 atoms, 3×3×3 k-mesh, spin-polarised) to 3.5 min (48 atoms, 6×6×6 k-mesh, spin-polarised) on 16 vCPUs (AMD EPYC), summing to 14 min.", "r²SCAN relaxation in a fixed cell, 12 runs (48 atoms, 3×3×3 k-mesh): from 22 s (3 steps) to 3.1 min (spin-polarised, 5 steps) on 16 vCPUs (AMD EPYC), summing to 16 min.", "Together these used 8.2 vCPU-hours.", "Its runs, timed or not, include those on the perfect crystal, but not any shared ones behind its elements' energies and its competing phases."]}}